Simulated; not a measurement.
{"reaction": "SnH2(OMe2) → SnH2 + Me2O", "what": "Loss of OMe2 from (dimethyl ether)dihydridotin as a neutral molecule, in the gas", "ligands": {"OMe2": "dimethyl ether"}, "about": "Each species is calculated as one uncharged molecule in vacuum, in its lowest form found, whatever its form in a real solid, liquid or vapour. Molecules are chosen to fill series, and some have never been made.", "series": ["Loss of OMe2 from MH2(OMe2) as a neutral molecule, in the gas", "Loss of L from SnH2L as a neutral molecule, in the gas"], "method": {"program": "The DFT code, in Gaussian basis sets, with all electrons and scalar relativity (X2C).", "structures": "Shapes, conformers and spins were searched with the learned potential OrbMol-v2. The lowest few of each spin were then relaxed in PBE0-D3(BJ), which also gave the harmonic vibrations. That used x2c-TZVPPall on C and H, and the energies' basis on other atoms.", "energies": "Single points on those structures, each with a search for lower electronic states, in x2c-TZVPPall (quadruple zeta from K on) with added diffuse functions, and with no counterpoise correction. Open shells are unrestricted, and so is a singlet where that lowers it. Each species has the spin that is lowest in ωB97M-V, which is the main method. ωB97M(2) is a double hybrid.", "CCSD(T)": "On restricted Hartree–Fock orbitals, in x2c-TZVPPall, plus MP2's change on going to x2c-QZVPPall with added diffuse functions. Hf to Hg instead have cc-pwCVTZ-PP and cc-pwCVQZ-PP, with core potentials. The valence is correlated, with any shells just under it, and the rest is frozen. It isn't extrapolated to a complete basis.", "thermal_terms": "An ideal gas at 1 bar, of rigid rotors with PBE0-D3(BJ)'s unscaled harmonic vibrations. The entropy of modes under about 100 cm⁻¹ is damped by Grimme's formula. Only one conformer counts, so entropies and free energies of floppy molecules are rough. All the methods share these terms, and the spin–orbit shift.", "charges_and_bond_orders": "Intrinsic charges and spin populations come from the DFT code's own form of intrinsic atomic orbitals, and bond orders are Wiberg–Mayer indices in similar orbitals.", "spin_orbit_coupling": "Its shift is that of self-consistent two-component PBE0, in a triple-zeta basis with spin–orbit core potentials on heavy atoms. A light degenerate radical has its first-order lowering instead, and a free F, Cl or Br atom has its hydride's shift plus that lowering (an atom's from the DFT code's built-in PBE atom)."}, "check_against_measurements": "This reaction counts as unchecked, as the check had too few cases like it. On 25 measured binding enthalpies of neutral ligands (mostly CO on transition metals, and amines and ethers on group 13), ωB97M-V is off by a mean of 13 kJ/mol (12%), and misses the marks that were set beforehand.", "check_of_the_search": "Of 139 random reactions that were searched again, with 2.5 times the effort and other random starts, 0 of 263 species and 2 of 32 saddles came out over 4 kJ/mol lower. The largest fall in a barrier was 41 kJ/mol (13%). The reaction enthalpies moved by a mean of 0.1 kJ/mol (0.04%). That leaves out 1 whose repeat hadn't ended.", "products_less_reactants": {"enthalpy_at_298_K_kJ_per_mol": {"ωB97M-V": 64.6, "PBE0-D3(BJ)": 62.2, "r²SCAN-D4": 68.2, "ωB97M(2)": 66.5, "CCSD(T)": 64.2}, "agreement": "The 5 values agree on its sign. They span 6 kJ/mol, or 9% of ωB97M-V's.", "its_parts_kJ_per_mol": {"ωB97M-V electronic energy": 73.7, "spin–orbit shift": -0.8, "PBE0-D3(BJ) zero-point energy": -10.2, "heating to 298 K": 1.8}, "PBE0-D3(BJ)_entropy_at_298_K_J_per_mol_K": 130, "ωB97M-V_Gibbs_energy_at_1_bar_kJ_per_mol": {"298 K": 26, "500 K": -1, "700 K": -27}, "D3(BJ)_dispersion's_part_of_PBE0's_value_kJ_per_mol": 9.9}, "the_broken_bond_in_PBE0-D3(BJ)": {"ligand": "OMe2", "distances_Å": {"Sn–O": 2.372}, "bond_order": 0.3, "relaxed_force_constant_N_per_m": 56, "ligand's_intrinsic_charge_e": 0.16, "ligand's_Bader_charge_e": 0.04, "electronic_energy_to_part_the_unrelaxed_fragments_kJ_per_mol": 74, "their_relaxation_afterwards_kJ_per_mol": {"the rest": 0, "the ligand": -2}}, "ceilings_on_the_rate": {"method": "A rough ceiling, as no path was searched: the equilibrium constant, times the rate at which the two products would rejoin if every collision of hard spheres 5 Å across did so, and at most kT/h. A barrier to rejoining, a change of spin or the need to line up makes the real rate lower, perhaps by powers of ten. It's the forward rate alone, in the high-pressure limit, so a small molecule at a reactor's pressure can be far slower, and a surface far faster. The rates aren't checked against measurements, and an error of 10 kJ/mol changes one 8-fold at 300 °C. The methods share their entropies, whose error can be tenfold too, and isn't in the spread.", "200 °C": {"log10_of_the_rate_per_s": {"ωB97M-V": 9.5, "PBE0-D3(BJ)": 9.8, "r²SCAN-D4": 9.1, "ωB97M(2)": 9.3, "CCSD(T)": 9.6}, "spread_across_methods_in_powers_of_ten": 0.7, "in_ωB97M-V": {"set_by": "the products' parting", "ΔH_kJ_per_mol": 62, "log10_of_the_prefactor_of_exp(−ΔH/RT)_per_s": 16.4}}, "300 °C": {"log10_of_the_rate_per_s": {"ωB97M-V": 10.7, "PBE0-D3(BJ)": 10.9, "r²SCAN-D4": 10.4, "ωB97M(2)": 10.6, "CCSD(T)": 10.8}, "spread_across_methods_in_powers_of_ten": 0.6, "in_ωB97M-V": {"set_by": "the products' parting", "ΔH_kJ_per_mol": 61, "log10_of_the_prefactor_of_exp(−ΔH/RT)_per_s": 16.3}}, "400 °C": {"log10_of_the_rate_per_s": {"ωB97M-V": 11.6, "PBE0-D3(BJ)": 11.7, "r²SCAN-D4": 11.3, "ωB97M(2)": 11.4, "CCSD(T)": 11.6}, "spread_across_methods_in_powers_of_ten": 0.5, "in_ωB97M-V": {"set_by": "the products' parting", "ΔH_kJ_per_mol": 60, "log10_of_the_prefactor_of_exp(−ΔH/RT)_per_s": 16.2}}}, "species": [{"species": "SnH2(OMe2)", "name": "(dimethyl ether)dihydridotin", "formula": "C2H8OSn", "spin": "singlet", "starts_relaxed": {"by the learned potential": 40, "by DFT, until clearly higher": 2}, "in_PBE0-D3(BJ)": {"bonds_to_the_centre": [{"ligand": "H", "count": 2, "distances_Å": {"Sn–H": 1.785}, "bond_order": 0.95, "relaxed_force_constant_N_per_m": 163, "ligand's_intrinsic_charge_e": -0.19}, {"ligand": "OMe2", "count": 1, "distances_Å": {"Sn–O": 2.372}, "bond_order": 0.3, "relaxed_force_constant_N_per_m": 56, "ligand's_intrinsic_charge_e": 0.16}], "angles_degrees": {"H–Sn–H": [91], "H–Sn–O": [84, 85]}, "centre's_charge_e": {"intrinsic": 0.22, "Bader": 0.85}, "dipole_moment_D": 3.66, "highest_filled_level_eV": -5.78, "orbital_gap_eV": 4.62, "zero_point_energy_kJ_per_mol": 245.3, "entropy_at_298_K_J_per_mol_K": 364, "strongest_harmonic_infrared_bands_[cm⁻¹,km/mol]": [[772, 83], [943, 83], [1669, 448], [1695, 446], [3033, 76]], "atoms_Å": "Sn 0.000 0.000 0.000; H -0.702 -1.017 -1.288; H -0.327 -1.253 1.217; C -2.709 1.632 -0.555; O -2.250 0.656 0.365; C -3.189 -0.396 0.543; H -1.946 2.406 -0.615; H -2.862 1.188 -1.543; H -3.646 2.065 -0.197; H -4.136 0.017 0.902; H -3.344 -0.930 -0.398; H -2.771 -1.076 1.280"}}, {"species": "SnH2", "name": "tin dihydride", "formula": "H2Sn", "spin": "singlet", "spins_tried": ["singlet", "triplet"], "starts_relaxed": {"by the learned potential": 18, "by DFT, until clearly higher": 6}, "in_PBE0-D3(BJ)": {"bonds_to_the_centre": [{"ligand": "H", "count": 2, "distances_Å": {"Sn–H": 1.774}, "bond_order": 0.97, "relaxed_force_constant_N_per_m": 176, "ligand's_intrinsic_charge_e": -0.16}], "angles_degrees": {"H–Sn–H": [91]}, "centre's_charge_e": {"intrinsic": 0.32, "Bader": 0.84}, "dipole_moment_D": 0.67, "highest_filled_level_eV": -6.62, "orbital_gap_eV": 3.63, "zero_point_energy_kJ_per_mol": 25.4, "entropy_at_298_K_J_per_mol_K": 230, "strongest_harmonic_infrared_bands_[cm⁻¹,km/mol]": [[786, 76], [1730, 846]], "atoms_Å": "Sn 0.000 0.000 0.000; H 1.169 0.105 -1.330; H 1.075 -1.102 0.882"}}, {"species": "Me2O", "name": "dimethyl ether", "formula": "C2H6O", "smiles": "COC", "spin": "singlet"}], "run_times": ["search over shapes, conformers and spins, with the learned potential OrbMol-v2, 3 runs (3 to 12 atoms): 13 to 93 s each on 4 vCPUs (AMD EPYC).", "PBE0-D3(BJ) relaxations and vibrations, in the DFT code, 3 runs (3 to 12 atoms): 11 to 143 s each on 4 vCPUs (AMD EPYC).", "single points in four functionals, with PBE0's charges and bond orders, in the DFT code, 3 runs (3 to 12 atoms): 17 to 113 s each on 4 vCPUs (AMD EPYC).", "PBE0 single points without and with spin–orbit coupling, in the DFT code, 3 runs (3 to 12 atoms): 4 to 14 s each on 4 vCPUs (AMD EPYC).", "CCSD(T) in a triple-zeta basis, and MP2 in a quadruple-zeta one, in the DFT code (12 atoms): 30 s on 16 vCPUs (AMD EPYC).", "CCSD(T) in a triple-zeta basis, and MP2 in a quadruple-zeta one, in the DFT code (3 atoms): 6 s on 4 vCPUs (AMD EPYC).", "CCSD(T) in a triple-zeta basis, and MP2 in a quadruple-zeta one, in the DFT code (9 atoms): 9 s on 8 vCPUs (AMD EPYC).", "PBE0-D3(BJ) single points of the two unrelaxed fragments, in the DFT code (3 atoms): 11 s on 4 vCPUs (AMD EPYC)."]}